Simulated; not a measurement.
{"formula": "Li5TcO6", "space_group": "C2/m", "property": "lattice thermal conductivity", "of": {"temperature_K": 600}, "method": {"name": "the phonons' Boltzmann equation with three-phonon, four-phonon and isotope scattering, and wave-like tunnelling between branches, on forces from r²SCAN", "program": "The DFT code, phono3py 4.13 and FourPhonon 1.3, with our own scripts for the force constants", "known_error": "In our tests near 300 K, some in PBEsol, crystals that were too anharmonic for this method or had imaginary modes came out at 0.3 to 4 times the measured value."}, "notes": ["The crystal is taken as perfectly ordered, and any mixing of its elements on one kind of site, as in a solid solution, would usually lower the conductivity, and greatly if their masses differ widely.", "An element's sites are numbered in the order in which the structure lists them.", "Tc is taken as one isotope, and the defects that radioactive decay leaves in a real crystal, which lower its conductivity, are left out.", "Wavevectors q are in the reciprocal axes of the conventional cell.", "The remaining notes are on the crystal's structure and ground state.", "The gap in r²SCAN is typically 20 to 30% too narrow, by our tests."], "caution": "Some of these results are doubtful; see the notes after them.", "structure": {"cell": {"a": 5.005, "b": 8.648, "c": 4.977, "beta": 109.93}, "sites": [["Li", "2a", 0, 0, 0], ["Li", "4g", 0, 0.3244, 0], ["Li", "4h", 0, 0.1669, 0.5], ["Tc", "2d", 0, 0.5, 0.5], ["O", "4i", 0.2713, 0, 0.728], ["O", "8j", 0.2312, 0.3463, 0.7341]], "relaxed_in": "r²SCAN", "starting_structure": "a calculated one from the Open Quantum Materials Database"}, "values": {"conductivity_W_per_m_K": null}, "ground_state": {"method": "r²SCAN", "program": "dft", "energy_above_hull_meV_per_atom": 0, "magnetic_order": "none"}, "notes_on_the_results": {"notes": ["The conductivity isn't settled, since at 600 K the calculated widths of its phonons are on average 12.4% of their frequencies, and we trust this perturbation theory only up to 8%. Without four-phonon scattering, whose calculated rates are unsure once they are so high, the mean width would be 4.6%. The fitted force constants give no imaginary phonon.", "The solution itself came to 2.37 W/(m K), as a mean over directions. That and the figures below may be far off, and count as no values. In our tests, crystals that were too anharmonic mostly came out at 0.4 to 0.9 times their measured conductivities, but CuI at 4 times. The force constants were fitted to the forces in 118 randomly displaced supercells, with Born charges found by perturbation theory with r²SCAN.", "By direction, the solution came to 2.42 W/(m K) along a, 2.34 along b and 2.27 along c, and its principal values are 2.25, 2.34 and 2.52. The lowest lies 17° from c.", "The heat capacity is 4.52 MJ/(m³ K). In displacements as large as classical thermal motion's, the cubic forces are 29% of the harmonic ones. The strongest bonds set that figure, which says little of a loosely held atom. Over all the modes, most of which carry little heat, the phonons' widths are on average 12.4% of their frequencies, and would be 4.6% without four-phonon scattering. Four-phonon collisions make 20% of the scattering of those that carry the heat.", "Half of the heat is carried by phonons below 99 cm⁻¹, and nine tenths below 466, in a spectrum that reaches 781. Half is carried by free paths of over 5.4 nm, in modes that hold 0.73% of the heat capacity. Half is carried by phonons that are faster than 3.9 km/s, and half by those that live longer than 1.3 ps. These medians follow whichever modes still carry the heat, so more scattering can raise them.", "By frequency, in steps of 100 cm⁻¹ from zero, the shares of the heat are 51, 29, 5, 4, 3, 1 and 6%, with 2% above 700. By branch, counted from the lowest at each wavevector, the first 6 carry 15, 39, 25, 0, 1 and 1%, and the other 30 together 18%.", "These are the 8 modes with the largest shares of the heat on this mesh of 810 wavevectors, each with its number of equivalent wavevectors, its frequency, speed and lifetime, and their joint share: branch 3 at q = (0, 0, 1/9), ×2, 59 cm⁻¹, 7.2 km/s, 4.9 ps, 3.1%; branch 2 at q = (0, 1/5, 1/9), ×4, 52 cm⁻¹, 4.6 km/s, 6.9 ps, 3.0%; branch 2 at q = (1/9, 1/5, 0), ×4, 50 cm⁻¹, 4.5 km/s, 6.9 ps, 2.8%; branch 2 at q = (0, 1/5, 0), ×2, 35 cm⁻¹, 4.4 km/s, 11 ps, 2.8%; branch 3 at q = (0, 1/5, 0), ×2, 56 cm⁻¹, 7.1 km/s, 3.5 ps, 2.2%; branch 2 at q = (1/9, 0, −1/9), ×2, 43 cm⁻¹, 4.7 km/s, 7.6 ps, 2.0%; branch 3 at q = (1/9, 0, 0), ×2, 59 cm⁻¹, 7.2 km/s, 2.7 ps, 1.7%; branch 3 at q = (1/9, 1/5, −1/9), ×4, 82 cm⁻¹, 6.5 km/s, 1.8 ps, 1.6%. The modes nearest Γ also stand for the longer waves that the mesh misses, so their shares, and those of the lowest frequencies, depend on the mesh. The four-phonon rates are sampled at random, so the lifetime and share of a mode that is scattered mostly that way can be far off.", "It would be 25% higher without four-phonon scattering, the same with one isotope of each element, and the same by relaxation times. Tunnelling between modes gives 36% of it, or 0.86 W/(m K), which is left out of the shares of the heat above. Our own correction for the longest sound waves, which phono3py's mesh samples poorly, gives 8% of the conductivity. In grains of 100 nm, whose walls scatter every phonon, it is 2.22 W/(m K), or 94% as much. That includes 0.86 W/(m K) of tunnelling, which was calculated again with the walls' scattering added to the modes' widths. Of the heat in those grains, tunnelling aside, half is carried below 106 cm⁻¹ and nine tenths below 500, and the lowest three branches carry 77%. With tunnelling, the conductivity within such a grain is 2.28 W/(m K) along a, 2.18 along b and 2.12 along c. Tunnelling isn't calculated again for the mean values without four-phonon scattering and with one isotope of each element, but is held at 0.86 W/(m K).", "By the fitted force constants, the lowest optical mode at Γ is 175 cm⁻¹, with 87% of its kinetic energy on Li (74% on Li1 and 11% on Li3); and the lowest mode of the waves that double the cell, at q = (0, 0, 1/2), is 99 cm⁻¹, moving the atoms mostly along b, with 57% of its kinetic energy on Tc and 35% on O (22% on O2 and 12% on O1). A mode can be low because its atoms are heavy, so these shares needn't show which atom is held most loosely.", "At 600 K its phonons are strongly damped. Heat then also shifts their frequencies, which is left out, and can change the value by a third or more.", "A separate calculation of its harmonic spectrum, by frozen waves, found no imaginary mode at its own wavevectors."]}, "run_times": {"this_property": ["Drawing of randomly displaced supercells: 2 s on 4 vCPUs (AMD EPYC).", "r²SCAN single point, 94 runs: from 5 s (60 atoms, 12 k-points) to 33 s (60 atoms, 45 k-points) on 16 vCPUs, summing to 17 min.", "r²SCAN single point, 28 runs: from 10 s (36 atoms, 16 k-points) to 24 s (36 atoms, 24 k-points) on 4 vCPUs, summing to 7.0 min.", "r²SCAN DFPT permittivity and Born charges with their ground state (12 atoms, 160 k-points, further k-points of its own for the field's response): 36 s on 16 vCPUs (Intel Xeon).", "phono3py and FourPhonon, phonon Boltzmann transport with three-phonon scattering and randomly sampled four-phonon processes, after a fit of force constants to given forces (12 atoms, 810 three-phonon q-points): 8.1 min on 16 vCPUs (AMD EPYC).", "Together these used 7.2 vCPU-hours."]}}